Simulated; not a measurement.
{"material": "amorphous SiO₂/largely crystalline HfO₂ with an oxide layer of 75% Ga and 25% W", "family": "dipole layers between amorphous silica and largely crystalline hafnia", "design": {"dopant": "W", "codopant": "Ga", "share": 75}, "added_cations_1e14_per_cm2": {"Ga": 5.44, "W": 1.81}, "method": "Learned potentials made this structure. NEP89 quenched the two films, and PET-MAD relaxed them, and then, with every mass set to 25 u, melted the middle of the stack at 5000 K, held it at 3200 K for 4.5 ps, cooled it to 1400 K in 9 ps and then to 100 K, and relaxed it. r²SCAN at 500 eV (PAW, Γ point, dipole correction) then relaxed it for up to 12 steps, towards 0.12 eV/Å. Atoms tagged 0 stayed where the potentials put them, and those tagged 2 moved as one body. The undoped stacks' and crystalline oxides' values were calculated beforehand in the DFT code, with the same PAW files. A threshold shift is the vacuum step of a blank, which is the same stack with a layer of HfO₂, less this stack's.", "check_against_measurements": "This method missed its check: for six elements, differences between mean shifts were 0.32 V off, where 0.25 was allowed and predicting no change gives 0.44. That supports a large change's direction, and not its size. The other quantities are unchecked. No measured shift was compared for Ga. No measured shift was compared for W.", "limits": "There is no silicon channel, gate metal or fixed charge, and the layer was put at the interface by hand. The potentials have no explicit long-range electrostatics. PET-MAD's energies favour large dipoles more than r²SCAN's do, so it probably exaggerates differences between layers. The slab's free faces can set its gap. The melt's height is fixed by an assumed volume for each oxide, which the added thickness mostly repeats.", "note": "This is one small glass. Its step scatters from glass to glass by 0.6 to 1.2 V, depending on the layer, so only the mean of many is a prediction. A state's shares are as the DFT code divides it among the atoms, and another division would give other shares.", "zero_of_the_shifts": "The blank only adds HfO₂ to HfO₂, which should shift nothing, yet its vacuum step lies 0.26 ± 0.05 V from that of the stack with no layer, for an unknown cause. So the zero of these shifts is unsure by about that much, and those from the blank were mostly more negative than the measured ones.", "threshold_shift_of_all_cells_V": {"mean": 0.185, "standard_error": 0.071, "cells": 127, "mean_from_the_stack_with_no_layer": 0.453}, "r2SCAN": {"vacuum_step_hafnia_less_silica_eV": -1.313, "slab_gap_eV": 3.114, "highest_filled_state_shares": {"Si": 0.0, "O": 0.95, "Hf": 0.01, "Ga": 0.04, "W": 0.0}, "lowest_empty_state_shares": {"Si": 0.02, "O": 0.4, "Hf": 0.0, "Ga": 0.08, "W": 0.5}, "threshold_shift_V": -0.482, "largest_force_left_eV_per_angstrom": 0.103, "dopants": {"Ga": {"effective_coordination_number": 3.73, "oxygen_bond_angstrom": 1.824, "share_of_its_oxygens_on_Si": 0.22, "share_of_its_oxygens_on_Hf": 0.56}, "W": {"effective_coordination_number": 4.35, "oxygen_bond_angstrom": 1.816, "share_of_its_oxygens_on_Si": 0.33, "share_of_its_oxygens_on_Hf": 0.22}}, "Si_O_Si_bridges": 43, "oxygens_on_one_Si": 10, "O_O_bonds": 0}, "structure_from_the_learned_potentials": {"cell_angstrom": [10.5, 10.5, 29.0], "elements": "Si O O Si O O Si O O O O O O O O O O O Si Si O Si O O O O Si Si O O Si O O Si Si O Si O Si Si O O O O Si Si O O O O O O O Si Si O O O Si Si Si O O Si O O O Si O O O Si O O O O Hf O O O O Hf O O O O Hf O O O O O O Hf O Hf O O Hf O O O O Hf Hf Hf Hf Hf O Hf Hf Hf Hf O Hf Hf Hf O Hf O O O O Hf O Hf O O O O O O O O O O Hf O O Hf O Hf O O O Ga O W O O O Ga Ga O O O O Ga O O O W O Ga O Ga O", "tags": "00100110100011011001000010011011101100100111100001101101110010010111010111121121111211222212122221221222112121112122112211122111221212221122211211111111111111111111111", "positions_angstrom": [[9.808, 4.388, 5.997], [6.827, 3.411, 7.791], [7.628, 5.462, 11.913], [0.954, 9.727, 6.445], [6.502, 7.398, 5.449], [4.833, 6.646, 9.903], [2.961, 4.478, 9.132], [2.878, 5.903, 8.353], [8.668, 7.554, 9.773], [0.759, 0.532, 5.459], [5.803, 4.938, 6.001], [9.678, 7.114, 7.453], [4.972, 5.51, 12.332], [2.513, 9.896, 11.222], [9.866, 4.404, 7.612], [3.085, 8.386, 9.177], [0.239, 2.801, 12.39], [4.779, 7.23, 7.286], [6.358, 0.833, 6.433], [9.982, 2.143, 11.115], [8.28, 4.0, 5.603], [10.03, 7.358, 5.89], [0.396, 3.266, 5.505], [7.738, 0.859, 7.332], [6.077, 4.06, 10.466], [0.888, 8.255, 5.764], [6.811, 3.658, 6.195], [10.033, 7.064, 10.528], [0.592, 1.083, 10.494], [4.859, 0.7, 7.149], [0.008, 4.266, 9.073], [3.053, 7.358, 11.639], [3.01, 9.547, 16.169], [3.263, 0.778, 7.583], [5.847, 3.233, 9.097], [3.081, 4.847, 10.709], [3.914, 7.117, 8.629], [10.159, 9.804, 7.467], [7.5, 0.901, 10.398], [6.037, 6.415, 6.644], [4.265, 3.652, 8.61], [8.112, 8.518, 14.018], [6.337, 1.757, 9.633], [1.544, 3.736, 8.94], [3.997, 6.092, 11.214], [0.844, 1.93, 6.31], [7.196, 6.24, 7.803], [6.655, 10.052, 5.452], [10.175, 5.834, 5.323], [2.656, 1.906, 11.824], [10.49, 5.653, 9.921], [2.39, 1.992, 6.873], [0.758, 8.099, 10.415], [2.209, 0.885, 10.627], [7.415, 8.677, 5.846], [9.633, 7.067, 12.127], [9.66, 3.227, 9.955], [3.037, 0.987, 9.214], [9.21, 0.554, 7.979], [8.287, 7.394, 8.221], [1.72, 2.507, 13.04], [6.299, 2.237, 5.588], [8.869, 8.301, 5.202], [2.325, 8.416, 10.627], [10.222, 1.77, 7.509], [6.409, 3.601, 13.269], [8.47, 1.635, 11.515], [8.106, 1.667, 16.402], [7.6, 8.695, 7.488], [8.737, 0.329, 9.485], [2.43, 9.941, 7.113], [6.271, 4.571, 11.987], [5.944, 2.726, 19.264], [8.156, 5.688, 18.114], [8.153, 8.612, 18.276], [6.283, 9.018, 23.787], [6.5, 4.395, 18.119], [4.824, 7.702, 17.763], [2.784, 9.02, 23.789], [6.385, 5.463, 20.046], [2.917, 8.009, 19.549], [1.147, 2.041, 16.284], [7.596, 0.777, 17.746], [4.529, 6.615, 21.785], [2.951, 2.76, 19.487], [0.942, 5.646, 18.219], [4.528, 2.617, 23.361], [9.781, 6.579, 23.746], [1.031, 9.339, 21.976], [2.781, 3.766, 23.798], [4.521, 5.102, 18.339], [6.279, 1.324, 23.732], [2.384, 3.942, 13.549], [2.782, 10.454, 22.255], [1.023, 1.369, 21.776], [6.283, 10.455, 22.259], [4.527, 1.364, 21.775], [9.792, 7.936, 20.159], [9.782, 10.459, 22.262], [9.783, 9.022, 23.793], [9.747, 5.497, 20.222], [4.532, 9.337, 21.97], [8.031, 1.368, 21.779], [4.533, 7.871, 23.365], [1.089, 1.678, 19.642], [8.005, 1.654, 19.638], [1.029, 2.617, 23.366], [9.793, 4.322, 18.674], [6.276, 3.766, 23.788], [1.113, 6.999, 19.695], [8.005, 6.962, 19.699], [2.615, 4.374, 18.16], [8.034, 7.871, 23.366], [6.204, 8.01, 19.833], [6.279, 5.206, 22.265], [2.78, 5.206, 22.271], [4.546, 6.716, 19.629], [8.144, 3.235, 18.451], [1.032, 7.873, 23.371], [9.779, 1.326, 23.736], [4.518, 0.062, 18.278], [0.874, 3.143, 18.173], [2.651, 0.238, 20.121], [9.781, 5.209, 22.272], [8.034, 6.617, 21.784], [2.674, 9.553, 18.093], [5.463, 10.013, 13.835], [6.402, 0.249, 20.091], [8.032, 4.091, 21.978], [8.035, 9.34, 21.973], [2.728, 5.53, 20.133], [2.782, 6.578, 23.742], [1.15, 6.361, 14.215], [2.777, 1.324, 23.727], [1.03, 4.092, 21.984], [6.284, 6.575, 23.736], [6.258, 9.41, 18.288], [1.537, 1.605, 14.356], [4.527, 4.088, 21.973], [8.029, 2.62, 23.366], [9.779, 3.768, 23.798], [4.494, 1.454, 19.708], [7.221, 3.063, 16.215], [1.027, 6.62, 21.788], [9.681, 1.91, 16.579], [5.956, 9.31, 12.292], [2.884, 5.772, 16.328], [8.034, 6.942, 13.053], [0.843, 8.581, 18.227], [6.515, 7.617, 12.247], [9.745, 0.29, 19.861], [7.137, 9.828, 14.86], [4.458, 9.101, 15.237], [0.419, 4.137, 15.629], [4.633, 7.394, 14.73], [9.846, 2.75, 20.078], [1.454, 0.696, 17.829], [4.651, 6.518, 16.29], [7.953, 0.865, 15.017], [5.881, 5.145, 16.226], [2.769, 3.232, 16.484], [1.82, 5.004, 14.984], [7.937, 5.814, 14.444], [9.769, 9.254, 18.848], [6.691, 10.148, 10.968], [6.829, 4.288, 14.89], [6.088, 9.378, 16.254]]}, "structure_after_r2SCAN": {"cell_angstrom": [10.5, 10.5, 29.0], "elements": "Si O O Si O O Si O O O O O O O O O O O Si Si O Si O O O O Si Si O O Si O O Si Si O Si O Si Si O O O O Si Si O O O O O O O Si Si O O O Si Si Si O O Si O O O Si O O O Si O O O O Hf O O O O Hf O O O O Hf O O O O O O Hf O Hf O O Hf O O O O Hf Hf Hf Hf Hf O Hf Hf Hf Hf O Hf Hf Hf O Hf O O O O Hf O Hf O O O O O O O O O O Hf O O Hf O Hf O O O Ga O W O O O Ga Ga O O O O Ga O O O W O Ga O Ga O", "tags": "00100110100011011001000010011011101100100111100001101101110010010111010111121121111211222212122221221222112121112122112211122111221212221122211211111111111111111111111", "positions_angstrom": [[9.808, 4.388, 5.997], [6.827, 3.411, 7.791], [7.673, 5.467, 11.877], [0.954, 9.727, 6.445], [6.502, 7.398, 5.449], [4.841, 6.642, 9.891], [2.967, 4.481, 9.136], [2.878, 5.903, 8.353], [8.696, 7.556, 9.766], [0.759, 0.532, 5.459], [5.803, 4.938, 6.001], [9.678, 7.114, 7.453], [5.004, 5.541, 12.327], [2.529, 9.918, 11.221], [9.866, 4.404, 7.612], [3.118, 8.405, 9.172], [0.313, 2.858, 12.372], [4.779, 7.23, 7.286], [6.358, 0.833, 6.433], [10.026, 2.178, 11.124], [8.28, 4.0, 5.603], [10.03, 7.358, 5.89], [0.396, 3.266, 5.505], [7.738, 0.859, 7.332], [6.078, 4.103, 10.45], [0.888, 8.255, 5.764], [6.811, 3.658, 6.195], [10.088, 7.08, 10.481], [0.62, 1.108, 10.499], [4.859, 0.7, 7.149], [0.029, 4.272, 9.064], [3.065, 7.37, 11.625], [3.257, 9.626, 16.135], [3.263, 0.778, 7.583], [5.852, 3.251, 9.102], [3.099, 4.855, 10.71], [3.914, 7.117, 8.629], [10.159, 9.804, 7.467], [7.537, 0.932, 10.412], [6.037, 6.415, 6.644], [4.265, 3.652, 8.61], [8.23, 8.529, 13.929], [6.371, 1.794, 9.656], [1.559, 3.728, 8.934], [4.014, 6.103, 11.209], [0.844, 1.93, 6.31], [7.196, 6.24, 7.803], [6.655, 10.052, 5.452], [10.175, 5.834, 5.323], [2.718, 1.954, 11.771], [10.546, 5.674, 9.875], [2.39, 1.992, 6.873], [0.79, 8.136, 10.357], [2.235, 0.904, 10.62], [7.415, 8.677, 5.846], [9.744, 7.035, 12.088], [9.68, 3.25, 9.962], [3.053, 0.989, 9.205], [9.21, 0.554, 7.979], [8.287, 7.394, 8.221], [1.813, 2.586, 12.991], [6.299, 2.237, 5.588], [8.869, 8.301, 5.202], [2.352, 8.442, 10.618], [10.222, 1.77, 7.509], [6.459, 3.62, 13.237], [8.52, 1.655, 11.527], [8.359, 1.724, 16.348], [7.6, 8.695, 7.488], [8.754, 0.343, 9.486], [2.43, 9.941, 7.113], [6.301, 4.603, 11.968], [6.209, 2.821, 19.199], [8.408, 5.787, 18.047], [8.413, 8.701, 18.223], [6.553, 9.127, 23.72], [6.761, 4.488, 18.059], [5.16, 7.752, 17.704], [3.055, 9.129, 23.721], [6.653, 5.56, 19.98], [3.195, 8.102, 19.454], [1.375, 2.15, 16.243], [7.875, 0.853, 17.702], [4.799, 6.724, 21.717], [3.229, 2.853, 19.396], [1.211, 5.757, 18.157], [4.798, 2.726, 23.293], [10.051, 6.688, 23.678], [1.301, 9.448, 21.908], [3.051, 3.874, 23.731], [4.779, 5.178, 18.292], [6.549, 1.433, 23.664], [2.497, 4.017, 13.469], [3.052, 10.564, 22.188], [1.294, 1.478, 21.708], [6.553, 10.564, 22.191], [4.797, 1.473, 21.708], [10.054, 8.046, 20.111], [10.052, 10.568, 22.194], [10.053, 9.131, 23.726], [10.01, 5.6, 20.146], [4.802, 9.446, 21.902], [8.302, 1.477, 21.712], [4.803, 7.98, 23.298], [1.359, 1.793, 19.583], [8.273, 1.76, 19.576], [1.299, 2.726, 23.298], [10.051, 4.426, 18.594], [6.546, 3.875, 23.721], [1.376, 7.105, 19.631], [8.272, 7.061, 19.637], [2.878, 4.484, 18.09], [8.304, 7.98, 23.299], [6.47, 8.11, 19.804], [6.55, 5.314, 22.197], [3.05, 5.315, 22.204], [4.82, 6.802, 19.566], [8.401, 3.335, 18.388], [1.302, 7.982, 23.303], [10.049, 1.435, 23.669], [4.782, 0.149, 18.223], [1.148, 3.252, 18.118], [2.917, 0.344, 20.053], [10.051, 5.318, 22.204], [8.305, 6.726, 21.716], [2.92, 9.666, 18.055], [5.678, 10.119, 13.817], [6.664, 0.354, 20.031], [8.302, 4.2, 21.911], [8.305, 9.449, 21.906], [2.989, 5.634, 20.065], [3.052, 6.687, 23.674], [1.38, 6.476, 14.207], [3.047, 1.433, 23.659], [1.3, 4.201, 21.916], [6.554, 6.684, 23.669], [6.518, 9.49, 18.247], [1.675, 1.687, 14.312], [4.797, 4.197, 21.906], [8.3, 2.728, 23.298], [10.049, 3.877, 23.73], [4.771, 1.547, 19.644], [7.411, 3.07, 16.154], [1.297, 6.729, 21.72], [9.913, 2.054, 16.545], [6.11, 9.291, 12.316], [3.152, 5.862, 16.254], [8.145, 6.928, 13.004], [1.099, 8.687, 18.184], [6.621, 7.606, 12.18], [10.009, 0.394, 19.796], [7.373, 9.906, 14.801], [4.722, 9.2, 15.234], [0.636, 4.272, 15.622], [4.921, 7.505, 14.679], [10.115, 2.861, 20.003], [1.696, 0.802, 17.771], [4.917, 6.596, 16.224], [8.28, 0.888, 14.973], [6.1, 5.184, 16.169], [2.993, 3.349, 16.379], [2.045, 5.095, 14.939], [8.102, 5.8, 14.392], [10.022, 9.355, 18.792], [6.715, 10.188, 10.965], [6.99, 4.28, 14.835], [6.348, 9.493, 16.22]]}, "run_times": ["melt and quench of 2 cells with the learned potential PET-MAD, 64 runs (167 atoms): 2,090 to 6,713 s each on 4 vCPUs (AMD EPYC, Intel Xeon).", "r²SCAN relaxation, 127 runs (167 atoms): 114 to 1,337 s each on 16 vCPUs (AMD EPYC, Intel Xeon).", "HSE06 single point, 4 runs (167 atoms): 432 to 1,443 s each on 16 vCPUs (AMD EPYC, Intel Xeon)."]}